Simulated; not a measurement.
{"formula": "In3AlAs4", "space_group": "P-43m", "property": "a dopant's or impurity's charge states, levels and formation energy", "of": {"defect": "Mo on Al's site"}, "series": ["Guests on Al's site in In3AlAs4 (P-43m)", "Mo on Al's site in different crystals"], "results": {"r²SCAN+rVV10": {"method": {"name": "r²SCAN+rVV10 supercell at one k-point, searched from several starting structures in PBEsol, corrected for its size, and set against HSE06's band edges, with the energies of the states that are stable or nearly so from a larger supercell of 96 atoms at four k-points", "program": "VASP 6.6.1 for the supercells and the alignment of the band edges, and our DFT code for the host's permittivities, gap in HSE06 and competing phases, with our own scripts for the search, the relaxations and the size correction", "known_error": "As it's run here, against 33 measured levels of 4d and 5d metals on a site (21 in Si or Ge), this method was 0.18 eV off on average, or 14% of the gap (35% at worst), and mostly too high, where guessing mid-gap is 26% off. Any that it didn't find in the gap (5) count as at its edge. That passed our mark. The tests of the method as it's run here weren't blind: the calculation, and our rules for which values count, were refined after results on those cases had been seen, though nothing was fitted to them. Formation energies were checked only for 8 interstitial 3d metals in Si, and were 0.43 eV (16%) from measured ones on average, and mostly too low.", "formation_energies": "They are VASP's, all shifted by under 0.01 eV, which is our DFT code's difference from it on single points at a charge of +1, each with its own elements. That is because VASP's PAW files here are lighter."}, "values": {"host_band_gap_in_HSE06_eV": 1.04, "stable_charges": [1, 0], "further_charges_may_be_stable": true, "transition_levels": [{"charges": "+1/0", "above_valence_band_eV": null, "below_conduction_band_eV": null}], "formation_energy_with_fermi_level_at_valence_band_top_eV": {"+2": 1.66, "+1": 1.42, "0": null}, "formation_energy_with_fermi_level_in_mid_gap_eV": 1.94, "growth_for_these_energies": {"favours_the_defect": "most", "chemical_potentials_from_elements_at_0_K_eV": {"Mo": -0.35, "Al": -0.92}, "in_equilibrium_with": ["the phases into which the crystal would decompose, in its place", "solid Mo₂As₃ from the Materials Project", "solid Mo₅As₄ from the Materials Project", "solid AlAs from the Materials Project"]}, "unpaired_electrons": {"+1": 2}}, "bader_charges": {"method": "Bader's partition of r²SCAN+rVV10's density in our DFT code, on VASP's structures and spins, in units of e. They are usually much smaller than formal charges.", "by_the_cell's_charge": {"+1": {"guest": 0.97, "atom_that_it_replaces": 2.08, "nearest_neighbours": [{"element": "As", "count": 4, "mean_charge": -0.81, "in_the_perfect_crystal": -1.15}]}}}, "second_code": {"method": "Our DFT code repeated the stable states in r²SCAN+rVV10 as single points on VASP's structures and spins, with its own PAW files and its own energies of the elements. It then searched each for a lower electronic state, with the spin free and the atoms held. The structures, the band edges, any change in a larger supercell and any hydrogen-like estimate are taken from the first calculation, so those aren't checked.", "formation_energy_from_the_elements_in_mid_gap": {"VASP_eV": 2.51, "dft_eV": 2.51, "difference_as_percent": 0.0}, "search_by_charge": {"+1": "It found no state more than 0.05 eV lower."}}}, "HSE06": {"method": {"name": "HSE06 supercell at one k-point, with the atoms relaxed from where r²SCAN+rVV10 left them after a search in PBEsol, and corrected for its size, with r²SCAN+rVV10's changes of energy in a larger supercell of 96 atoms at four k-points", "program": "Our DFT code, after the semilocal runs in VASP 6.6.1, with our own scripts for the search, the relaxations and the size correction", "known_error": "As it's run here, against 33 measured levels of 4d and 5d metals on a site (21 in Si or Ge), this method was 0.12 eV off on average, or 10% of the gap (32% at worst), and mostly too high, where guessing mid-gap is 26% off. Any that it didn't find in the gap (6) count as at its edge. That passed our mark. The tests of the method as it's run here weren't blind: the calculation, and our rules for which values count, were refined after results on those cases had been seen, though nothing was fitted to them."}, "values": {"host_band_gap_eV": 1.04, "stable_charges": [1, 0], "transition_levels": [{"charges": "+1/0", "above_valence_band_eV": 0.99, "below_conduction_band_eV": 0.05}]}}, "DD-RSH-CAM": {"method": {"name": "DD-RSH-CAM supercell at one k-point, with the atoms relaxed from where r²SCAN+rVV10 left them after a search in PBEsol, and corrected for its size, with r²SCAN+rVV10's changes of energy in a larger supercell of 96 atoms at four k-points", "program": "Our DFT code, after the semilocal runs in VASP 6.6.1, with our own scripts for the search, the relaxations and the size correction", "known_error": "As it's run here, against 31 measured levels of 4d and 5d metals on a site (21 in Si or Ge), this method was 0.17 eV off on average, or 13% of the gap (32% at worst), and mostly too high, where guessing mid-gap is 25% off. Any that it didn't find in the gap (6) count as at its edge. That passed our mark. It gave no value for 2 more. The tests of the method as it's run here weren't blind: the calculation, and our rules for which values count, were refined after results on those cases had been seen, though nothing was fitted to them."}, "values": {"host_band_gap_eV": 1.15, "stable_charges": [1, 0], "transition_levels": [{"charges": "+1/0", "above_valence_band_eV": 0.96, "below_conduction_band_eV": 0.19}], "capture_of_a_carrier": {"charge_before": 0, "captures": "hole", "zero_phonon_line_eV": 0.96, "relaxation_energy_eV": 0.23, "mean_phonon_energy_meV": 21, "huang_rhys_factor": 11.0, "classical_barrier_to_nonradiative_capture_eV": 0.59, "emission_peak_if_radiative_eV": 0.73, "emission_width_at_300_K_eV": 0.26}}}}, "formation_energy_from_the_elements_in_mid_gap": {"about": "The guest comes from its element at 0 K, and any atom that it replaces returns to its own, so no compound limits their chemical potentials. The Fermi level is in the middle of HSE06's gap, and each method has its own lowest charge there. The elements have r²SCAN's structures and magnetic orders in each method, but for weak moments and moves worth under 0.05 eV, and any change that r²SCAN found in a larger supercell is added in each. Unless it's noted otherwise, the r²SCAN and rev-vdW-DF2 values are VASP's, shifted by our DFT code's difference from it on single points in r²SCAN. The HSE06 value comes from the same code and supercells as its levels, with no dispersion forces. The rev-vdW-DF2 value comes from single points in VASP on r²SCAN's structures and spins, at each charge within 0.5 eV of the lowest in r²SCAN. HSE06's and rev-vdW-DF2's formation energies haven't been checked against measurements. HSE06's value rests on elemental Mo, and a hybrid is poorly suited to a metal with partly filled d bands.", "r²SCAN+rVV10": {"program": "VASP, shifted towards our DFT code", "charge": 1, "energy_eV": 2.51}, "HSE06": {"program": "our DFT code", "charge": 1, "energy_eV": 2.55, "by_charge_with_fermi_level_at_valence_band_top_eV": {"+1": 2.03, "0": 3.02}}, "rev-vdW-DF2": {"program": "VASP, shifted towards our DFT code", "charge": 1, "energy_eV": 2.75}, "agreement": {"on_the_sign": "they agree", "spread_eV": 0.24, "spread_as_percent_of_the_mean_size": 9}}, "explaining_quantities": {"about": "These are for the first supercell, and the charges that came out stable, except those whose energy is only an estimate. Each functional relaxes from the last one's structure, and stops once it's predicted to gain under 8 meV more (16 in r²SCAN, after its first step), so distances may be a few hundredths of an Å off its own minimum, or still the last one's. One k-point can split bonds that should be equal, by as much as 6% for a soft centre in a narrow gap, and so a splitting of that size doesn't show a real distortion. A guest's move off its site may be false too. Orbitals are Kohn–Sham ones at the supercell's one k-point, which misses the band edges, and count from that functional's own valence-band top with no correction for the cell's charge, so they aren't transition levels. The nearest atoms needn't all be bonded.", "host_band_edges_on_r²SCAN+rVV10's_structure_with_the_mean_potentials_aligned": {"r²SCAN+rVV10": {"valence_band_top_eV": 0.0, "conduction_band_bottom_eV": 0.74}, "HSE06": {"valence_band_top_eV": -0.17, "conduction_band_bottom_eV": 0.87}}, "host_static_permittivity_in_r²SCAN_principal_values": [13.6, 13.6, 13.6], "r²SCAN+rVV10": {"moments_and_shares": "within VASP's atomic spheres", "nearest_atoms_of_the_replaced_atom_Å": {"As": [2.48, 2.48, 2.48, 2.48]}, "by_charge": {"+1": {"nearest_atoms_Å": {"As": [2.48, 2.48, 2.48, 2.48]}, "guest_off_its_site_Å": 0.01, "largest_move_of_a_host_atom_Å": 0.05, "the_cell's_moment_μB": 2, "moment_on_the_guest_μB": 1.64, "highest_filled_orbital": {"eV": -0.22, "percent_on_the_guest": 44}, "lowest_empty_orbital": {"eV": 1.07, "percent_on_the_guest": 53}}}}, "HSE06": {"moments_and_shares": "Hirshfeld's and Voronoi's, in our DFT code", "nearest_atoms_of_the_replaced_atom_Å": {"As": [2.48, 2.48, 2.48, 2.48]}, "by_charge": {"+1": {"no_atom_moved_in_this_functional": true, "nearest_atoms_Å": {"As": [2.48, 2.48, 2.48, 2.48]}, "guest_off_its_site_Å": 0.01, "largest_move_of_a_host_atom_Å": 0.05, "the_cell's_moment_μB": 2, "moment_on_the_guest_μB": 1.7, "highest_filled_orbital": {"eV": -0.39, "percent_on_the_guest": 20}, "lowest_empty_orbital": {"eV": 1.4, "percent_on_the_guest": 36}}, "0": {"nearest_atoms_Å": {"As": [2.52, 2.52, 2.52, 2.52]}, "guest_off_its_site_Å": 0.13, "largest_move_of_a_host_atom_Å": 0.15, "the_cell's_moment_μB": 3, "moment_on_the_guest_μB": 2.36, "highest_filled_orbital": {"eV": 0.6, "percent_on_the_guest": 35}, "lowest_empty_orbital": {"eV": 1.63, "percent_on_the_guest": 40}}}}, "DD-RSH-CAM": {"moments_and_shares": "Hirshfeld's and Voronoi's, in our DFT code", "nearest_atoms_of_the_replaced_atom_Å": {"As": [2.48, 2.48, 2.48, 2.48]}, "by_charge": {"+1": {"no_atom_moved_in_this_functional": true, "nearest_atoms_Å": {"As": [2.48, 2.48, 2.48, 2.48]}, "guest_off_its_site_Å": 0.01, "largest_move_of_a_host_atom_Å": 0.05, "the_cell's_moment_μB": 2, "moment_on_the_guest_μB": 1.79, "highest_filled_orbital": {"eV": -0.46, "percent_on_the_guest": 12}, "lowest_empty_orbital": {"eV": 1.45, "percent_on_the_guest": 36}}, "0": {"nearest_atoms_Å": {"As": [2.52, 2.52, 2.52, 2.52]}, "guest_off_its_site_Å": 0.14, "largest_move_of_a_host_atom_Å": 0.16, "the_cell's_moment_μB": 3, "moment_on_the_guest_μB": 2.44, "highest_filled_orbital": {"eV": 0.5, "percent_on_the_guest": 32}, "lowest_empty_orbital": {"eV": 1.69, "percent_on_the_guest": 39}}}}}, "structure": {"host": {"relaxed_in": "r²SCAN+rVV10", "relaxed_by": "our DFT code", "cell": {"a": 5.973}, "sites": [["In", "3c", 0, 0.5, 0.5], ["Al", "1a", 0, 0, 0], ["As", "4e", 0.2392, 0.2392, 0.2392]], "starting_structure": "an ordered model of a disordered alloy, made by putting other elements into a structure from the Materials Project or the Crystallography Open Database and relaxing it with the learned potential PET-OMat"}, "defect_in_r²SCAN+rVV10": {"supercell_vectors_Å": [[-5.973, -5.973, 5.973], [-5.973, 5.973, 5.973], [-5.973, 0.0, -11.945]], "the_16_nearest_atoms_from_the_guest_by_charge_Å": {"+1": [["As", 1.43, -1.43, -1.43], ["As", 1.44, 1.43, 1.43], ["As", -1.42, 1.43, -1.44], ["As", -1.43, -1.44, 1.43], ["In", -2.99, 0.02, 3.0], ["In", 0.05, -3.0, 3.0], ["In", -3.0, 3.0, 0.01], ["In", -2.99, -3.01, -0.04], ["In", -0.01, 3.01, 3.0], ["In", 3.0, -3.01, 0.02], ["In", 3.02, -0.03, 2.99], ["In", -0.03, -3.0, -3.01], ["In", -3.0, -0.03, -3.01], ["In", 3.02, 3.0, -0.03], ["In", 3.01, 0.02, -3.02], ["In", 0.03, 3.01, -3.01]]}}}, "notes": {"on all the methods": ["Charges from +3 to −3 were calculated, in a supercell of 48 atoms whose images lie 10.3 Å apart. There, at one mean-value k-point, away from Γ, VASP relaxed 43 defect structures with PBEsol, and then, with r²SCAN+rVV10, the best at each charge that the defect held. A relaxation stops, often at its first step in the second functional, once it is predicted to gain under 4 meV more in the first or 8 meV in the second (16 after its first step), and that gain is counted. One that runs out of steps may have up to 50 meV left. The size correction (after Kumagai and Oba) uses a static permittivity of 13.6. Of the structures in PBEsol, 16 began from random distortions, at charges of +2, +1, 0 and −1. Where PBEsol left other forms near the best there, the lowest few were relaxed in r²SCAN+rVV10 too. That stage found no clearly lower state that is counted. Afterwards the best structure was relaxed again in r²SCAN+rVV10 with another net moment: 4 μB at −1 and 5 μB at −2. Such starting structures were picked by the spins that a hybrid or a second code had found in a first pass, by close d orbitals, or by the next charge's new spin. That gave a lower state, in the first supercell by 0.03 eV at −1 (from 0 to 4 μB) and 0.27 eV at −2 (from 1 to 5 μB).", "Only the nearest neighbours are listed, so longer bonds may be left out.", "Every value leaves out spin–orbit coupling, which in r²SCAN+rVV10 narrows the host's gap by 0.10 eV (14%).", "The host was relaxed with its symmetry kept. On a coarser k-mesh that both codes took, VASP's gap with the supercell's PAW files differs from our DFT code's in HSE06 by −0.013 eV (−1.3%), and in DD-RSH-CAM by −0.074 eV (−6.4%). The conduction-band bottom is set by our DFT code's gap, so depths below it from VASP's cells would change by as much against VASP's own.", "DD-RSH-CAM's share of exact exchange comes from the electronic permittivity in r²SCAN, and wasn't made self-consistent. Fitted to the screening in the random-phase approximation on r²SCAN's bands, its inverse range is 1.17 Å⁻¹.", "The search can still miss a lower structure. In 91 settled defects of a random sample, twelve further random starting structures at each charge that they held lowered the least energy at some Fermi level by over 0.1 eV in 11, in r²SCAN's first supercell. The median of those falls was 0.4 eV (17% of the gap), and the largest 1.9 eV. Counting unstable charges too, 27 of 424 states fell by over 0.1 eV. This record's values include no such further random structures.", "To scale any error here, 0.1 eV is 9.6% of this crystal's gap in HSE06. The tests and other runs of ours that the methods' notes cite mostly used earlier builds of the programs."], "on r²SCAN+rVV10": ["Aligned by the mean electrostatic potential, HSE06's valence-band top lies 0.17 eV below r²SCAN+rVV10's, and its conduction-band bottom 0.13 eV above r²SCAN+rVV10's, whose gap is 0.74 eV with the supercell's settings. Unless it is said below, a deep level stays put while those edges move, so its depth changes by that edge's shift.", "With r²SCAN+rVV10, VASP also relaxed the states that are stable or nearly so in a larger supercell, of 96 atoms whose images lie 14.6 Å apart, and corrected them likewise. That changed their energies by −0.19 eV at +1 and −0.09 eV at 0. In that cell they and the perfect crystal were last relaxed with four k-points in place of one, which by itself changed their energies by up to 0.06 eV. One more state was run in that cell, but at a charge of +2, a carrier that was held in the first cell didn't stay localised there by our test, which can be too strict, so its energy is less sure. The results include those changes, while the structures are the first cell's. Any other charge takes the change of the nearest one that was repeated. Counting from the valence-band top, the first cell alone gave (+1/0) at 1.00 eV. A still larger cell might move the formation energy by up to as much again, either way.", "The level (+1/0) isn't given: a further electron may well be held like the one before it, but this method can't show how deeply. It isn't known whether the defect can turn negative.", "At a charge of +1, with two unpaired electrons and 83% of the atoms' spin on one Mo, it has 4 As at 2.48 Å, where Al had 4 As at 2.47 Å.", "These energies put the crystal 8 meV per atom above its competing phases of other formulas, which is within the functional's error, so it is taken as level with them, which narrows the chemical potentials' range or fixes them.", "Where Mo has a partly filled d or f shell, its levels are less sure, since r²SCAN misplaces such a shell.", "These further numbers aren't settled. By r²SCAN+rVV10's own states, at +3, +2, +1, 0, −1, −2 and −3, (+1/0) lies 0.06 eV inside the conduction band.", "These numbers aren't settled, and are only for information. With the Fermi level at the valence-band top, the formation energy came out at 2.46 eV or less at a charge of 0. A bound isn't a run's energy, but that of the next charge with a weakly bound carrier added.", "With the Fermi level at the valence-band top, the formation energy is 3.94 eV at a charge of −1, 5.78 eV at −2 and 8.42 eV at −3. By these runs those charges are never stable, and in a larger cell the defect may not keep them.", "The chemical potentials rest on energies at 0 K in r²SCAN+rVV10, by our DFT code, of the elements, the host and any competing phases, each relaxed within its symmetry and searched for lower magnetic states in small cells. Those phases were picked from lists of known and predicted crystals by earlier calculations and learned potentials' estimates, so one may have been missed. Unmeasured cells that seem to be only the host with a little of the guest weren't counted."], "on HSE06": ["Our DFT code then relaxed the perfect cell and twelve of the defect's structures in HSE06, on the same lattice but without dispersion forces. The perfect cell's atoms hardly moved. The valence-band top and the gap of 1.04 eV are HSE06's by our DFT code for the crystal's own cell, whose atoms were relaxed likewise, but on a k-mesh and with its symmetry kept. That hardly changed the gap.", "At each structure's end our DFT code searched for a lower electronic state, with the net spin free. The atoms were held in that search, so it can miss a state that is lower only once they have moved. For the states that count it found none more than 0.03 eV lower.", "With r²SCAN+rVV10, VASP also relaxed the states that are stable or nearly so in a larger supercell, of 96 atoms whose images lie 14.6 Å apart, and corrected them likewise. That changed their energies by −0.19 eV at +1 and −0.09 eV at 0. In that cell they and the perfect crystal were last relaxed with four k-points in place of one, which by itself changed their energies by up to 0.06 eV. One more state was run in that cell, but at a charge of +2, a carrier that was held in the first cell didn't stay localised there by our test, which can be too strict, so its energy is less sure. HSE06 wasn't run in that cell, and its energies at those charges are given the same changes. Any other charge takes the change of the nearest one that was repeated.", "As the Fermi level rises through the gap, the defect's charge goes from +1 to 0. (+1/0) lies 0.99 eV above the valence-band top and 0.05 eV below the conduction-band bottom. No negative state was found to be stable in the gap (though the crossing (0/−1) lies only 0.32 eV inside the conduction band).", "Counting from the valence-band top, the study from r²SCAN+rVV10's energies, in the same gap, has (+1/0) not settled.", "At a charge of +1, with two unpaired electrons and 85% of the atoms' spin on one Mo, it has 4 As at 2.48 Å, where Al had 4 As at 2.47 Å. At a charge of 0, with three unpaired electrons and 79% of the atoms' spin on one Mo, it has 4 As at 2.52 Å, where Al had 4 As at 2.47 Å.", "The defect's own relaxation in HSE06 gained 0.01 eV at +3, 0.00 eV at +2, 0.00 eV at +1, 0.01 eV at 0, 0.01 eV at −1, 0.01 eV at −2 and 0.01 eV at −3.", "Where Mo has a partly filled d or f shell, its levels are less sure, since its starting structures and spins come from semilocal functionals, and a hybrid too can misplace such a shell."], "on DD-RSH-CAM": ["Our DFT code then relaxed the perfect cell and twelve of the defect's structures in DD-RSH-CAM, on the same lattice but without dispersion forces. The perfect cell's atoms hardly moved. The valence-band top and the gap of 1.15 eV are DD-RSH-CAM's by our DFT code for the crystal's own cell, whose atoms were relaxed likewise, but on a k-mesh and with its symmetry kept. That hardly changed the gap. DD-RSH-CAM's share of exact exchange falls from 100% at short range to 9% at long range, which is the inverse of the crystal's electronic permittivity, and is half way between at 0.4 Å.", "At each structure's end our DFT code searched for a lower electronic state, with the net spin free. The atoms were held in that search, so it can miss a state that is lower only once they have moved. At a charge of −3 it found a state 0.05 eV lower, with a net moment of 4.0 μB, which isn't counted, since a carrier is in a band or a wide orbital there, which gains too much by exchange with itself in so small a cell.", "With r²SCAN+rVV10, VASP also relaxed the states that are stable or nearly so in a larger supercell, of 96 atoms whose images lie 14.6 Å apart, and corrected them likewise. That changed their energies by −0.19 eV at +1 and −0.09 eV at 0. In that cell they and the perfect crystal were last relaxed with four k-points in place of one, which by itself changed their energies by up to 0.06 eV. One more state was run in that cell, but at a charge of +2, a carrier that was held in the first cell didn't stay localised there by our test, which can be too strict, so its energy is less sure. DD-RSH-CAM wasn't run in that cell, and its energies at those charges are given the same changes. Any other charge takes the change of the nearest one that was repeated.", "As the Fermi level rises through the gap, the defect's charge goes from +1 to 0. (+1/0) lies 0.96 eV above the valence-band top and 0.19 eV below the conduction-band bottom. No negative state was found to be stable in the gap (though the crossing (0/−1) lies only 0.20 eV inside the conduction band).", "Counting from the valence-band top, the study from r²SCAN+rVV10's energies, in HSE06's gap of 1.0 eV, has (+1/0) not settled.", "At a charge of +1, with two unpaired electrons and 87% of the atoms' spin on one Mo, it has 4 As at 2.48 Å, where Al had 4 As at 2.47 Å. At a charge of 0, with three unpaired electrons and 81% of the atoms' spin on one Mo, it has 4 As at 2.52 Å, where Al had 4 As at 2.47 Å.", "The defect's own relaxation in DD-RSH-CAM gained 0.01 eV at +3, 0.00 eV at +2, 0.00 eV at +1, 0.01 eV at 0, 0.01 eV at −1, 0.01 eV at −2 and 0.01 eV at −3.", "At a charge of 0 the defect can capture a hole from the valence-band top, which frees 0.96 eV. The atoms then move, by 3.7 amu^½ Å in mass-weighted distance, and give 0.23 eV to phonons, so the emission peaks at 0.73 eV. Of that relaxation, 0.04 eV is the correction for the cell's size, mostly for the ions' polarisation beyond it. The motion and its forces are only those within the cell. By the forces that set off that motion, the phonons' mean energy is 21 meV, and so the Huang–Rhys factor is 11. That makes the band 0.16 eV wide at half its height in the cold, and 0.26 eV at 300 K. The two states' parabolas cross 0.59 eV up, which is the classical barrier to capture without light. Any error in DD-RSH-CAM's gap passes into these energies. Stiff modes rule the phonons' mean energy, so the Huang–Rhys factor is a lower bound. This isn't the light of a transition within Mo's own d or f shells, which wasn't calculated. This hybrid's light, as it's calculated here, wasn't checked against measurement. This capture's relaxation rests on one k-point in the first supercell, and has no usable check on more. ", "Where Mo has a partly filled d or f shell, its levels are less sure, since its starting structures and spins come from semilocal functionals, and a hybrid too can misplace such a shell."]}, "run_times": ["HSE06 single point, with a search for lower states, in our DFT code (48 atoms): 138 s on 8 vCPUs (AMD EPYC).", "HSE06 relaxation, with a search for lower states, in our DFT code, 13 runs (48 atoms): 60 to 3,014 s each on 8 vCPUs (AMD EPYC, Intel Xeon).", "HSE06 band edges of the host in our DFT code (8 atoms): 7 s on 16 vCPUs (AMD EPYC).", "HSE06 relaxation of the host's own cell in our DFT code (8 atoms): 22 s on 8 vCPUs (Intel Xeon).", "HSE06 band edges of the host in our DFT code (8 atoms): 18 s on 8 vCPUs (AMD EPYC).", "DD-RSH-CAM single point, with a search for lower states, in our DFT code, 2 runs (48 atoms): 179 to 236 s each on 8 vCPUs (AMD EPYC).", "DD-RSH-CAM relaxation, with a search for lower states, in our DFT code, 13 runs (48 atoms): 82 to 3,471 s each on 8 vCPUs (AMD EPYC, Intel Xeon).", "DD-RSH-CAM band edges of the host in our DFT code (8 atoms): 8 s on 16 vCPUs (AMD EPYC).", "DD-RSH-CAM relaxation of the host's own cell in our DFT code (8 atoms): 57 s on 8 vCPUs (Intel Xeon).", "DD-RSH-CAM band edges of the host in our DFT code (8 atoms): 63 s on 8 vCPUs (Intel Xeon).", "HSE06 single point of a reference in our DFT code, 2 runs (1 atoms): 11 s each on 8 vCPUs (AMD EPYC).", "r²SCAN+rVV10 single point, with a search for lower states, in our DFT code, 2 runs (48 atoms): 118 to 212 s each on 8 vCPUs (Intel Xeon).", "r²SCAN+rVV10 single point of a reference in our DFT code, 2 runs (1 atoms): 2 to 4 s each on 8 vCPUs (AMD EPYC)."]}